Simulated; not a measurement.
{"formula": "Ca2Zn(BO3)2", "space_group": "C2/m", "property": "band gap under pressure", "method": {"name": "r²SCAN, from cells of slightly less and more volume with the shape and atoms relaxed, at 0 K", "program": "dft", "known_error": "In our tests of r²SCAN on nine mostly stiff crystals without moments, the gap's dE/d ln V was on average 1.0 eV from the measured one and its dE/dP 7 meV per GPa, though a soft crystal's error per GPa can be many times that."}, "notes": ["The remaining notes are on the crystal's structure and ground state.", "The gap in r²SCAN is typically 20 to 30% too narrow, by our tests."], "caution": "Some of these results are doubtful; see the notes after them.", "structure": {"cell": {"a": 8.758, "b": 5.039, "c": 5.874, "beta": 117.71}, "sites": [["Ca", "4i", 0.2033, 0, 0.6842], ["Zn", "2a", 0, 0, 0], ["B", "4i", 0.4515, 0, 0.2409], ["O", "4i", 0.2772, 0, 0.1387], ["O", "8j", 0.0449, 0.2658, 0.2912]], "relaxed_in": "r²SCAN", "starting_structure": "a calculated one from the Open Quantum Materials Database"}, "values": {"gap_slope_with_pressure_meV_per_GPa": 42.0, "gap_slope_with_log_volume_eV": -5.17, "least_direct_gap_slope_with_log_volume_eV": -5.22, "hydrostatic_bulk_modulus_GPa": 123}, "ground_state": {"method": "r²SCAN", "program": "dft", "energy_above_hull_meV_per_atom": 44, "band_gap_eV": 4.82, "magnetic_order": "none"}, "notes_on_the_results": {"notes": ["With 2% less and more volume (steps of 0.02 in ln V), and the shape and atoms relaxed, the pressure changes by +2.59 and −2.33 GPa, which is a bulk modulus of 123 GPa. Each 1% of volume changes a by 0.34%, b by 0.22% and c by 0.43%, and the angles too.", "The r²SCAN gap changes by +102 meV when squeezed and by −104 meV when stretched, so dE/d ln V is −5.17 eV and dE/dP is 42.0 meV per GPa.", "The least direct gap changes by +103 meV when squeezed and by −105 meV when stretched, so its dE/d ln V is −5.22 eV and its dE/dP is 42.4 meV per GPa.", "Its elastic constants didn't settle whether the structure is mechanically stable, and these results are for it with its symmetry kept."]}, "run_times": {"this_property": ["r²SCAN relaxation in a fixed cell, 7 runs (11 atoms, 384 k-points): from 8 s (1 step) to 15 s (4 steps) on 16 vCPUs (AMD EPYC), summing to 85 s.", "r²SCAN single point with band energies, 3 runs (11 atoms, 100 k-points, bands at 75 k-points): 8 to 10 s each on 4 vCPUs (AMD EPYC), summing to 28 s.", "Together these used 25 vCPU-minutes."]}}